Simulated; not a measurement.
{"material": "amorphous SiO₂/largely crystalline HfO₂ with an oxide layer of 50% Mg and 50% Ti", "family": "dipole layers between amorphous silica and largely crystalline hafnia", "design": {"dopant": "Mg", "codopant": "Ti", "share": 50}, "added_cations_1e14_per_cm2": {"Mg": 3.63, "Ti": 3.63}, "method": "Learned potentials made this structure. NEP89 quenched the two films, and PET-MAD relaxed them, and then, with every mass set to 25 u, melted the middle of the stack at 5000 K, held it at 3200 K for 4.5 ps, cooled it to 1400 K in 9 ps and then to 100 K, and relaxed it. r²SCAN at 500 eV (PAW, Γ point, dipole correction) then relaxed it for up to 12 steps, towards 0.12 eV/Å. Atoms tagged 0 stayed where the potentials put them, and those tagged 2 moved as one body. The undoped stacks' and crystalline oxides' values were calculated beforehand in the DFT code, with the same PAW files. A threshold shift is the vacuum step of a blank, which is the same stack with a layer of HfO₂, less this stack's.", "check_against_measurements": "This method missed its check: for six elements, differences between mean shifts were 0.32 V off, where 0.25 was allowed and predicting no change gives 0.44. That supports a large change's direction, and not its size. The other quantities are unchecked. Measured with Ti alone, in other stacks: about +0.25 V for 1 nm of its oxide (Maeng et al., Applied Physics Letters 96, 082905, 2010).", "limits": "There is no silicon channel, gate metal or fixed charge, and the layer was put at the interface by hand. The potentials have no explicit long-range electrostatics. PET-MAD's energies favour large dipoles more than r²SCAN's do, so it probably exaggerates differences between layers. The slab's free faces can set its gap. The melt's height is fixed by an assumed volume for each oxide, which the added thickness mostly repeats.", "note": "This is one small glass. Its step scatters from glass to glass by 0.6 to 1.2 V, depending on the layer, so only the mean of many is a prediction. A state's shares are as the DFT code divides it among the atoms, and another division would give other shares.", "zero_of_the_shifts": "The blank only adds HfO₂ to HfO₂, which should shift nothing, yet its vacuum step lies 0.26 ± 0.05 V from that of the stack with no layer, for an unknown cause. So the zero of these shifts is unsure by about that much, and those from the blank were mostly more negative than the measured ones. This layer's mean shift is negative from the blank and positive from the stack with no layer, so the calculation doesn't show which way it moves a threshold.", "threshold_shift_of_all_cells_V": {"mean": -0.203, "standard_error": 0.084, "cells": 128, "mean_from_the_stack_with_no_layer": 0.062}, "r2SCAN": {"vacuum_step_hafnia_less_silica_eV": -0.557, "slab_gap_eV": 3.071, "highest_filled_state_shares": {"Si": 0.0, "O": 0.95, "Hf": 0.05, "Ti": 0.0, "Mg": 0.0}, "lowest_empty_state_shares": {"Si": 0.01, "O": 0.21, "Hf": 0.02, "Ti": 0.76, "Mg": 0.0}, "threshold_shift_V": -1.227, "largest_force_left_eV_per_angstrom": 0.109, "dopants": {"Mg": {"effective_coordination_number": 4.2, "oxygen_bond_angstrom": 2.064, "share_of_its_oxygens_on_Si": 0.71, "share_of_its_oxygens_on_Hf": 0.5}, "Ti": {"effective_coordination_number": 4.26, "oxygen_bond_angstrom": 1.857, "share_of_its_oxygens_on_Si": 0.27, "share_of_its_oxygens_on_Hf": 0.67}}, "Si_O_Si_bridges": 40, "oxygens_on_one_Si": 16, "O_O_bonds": 0}, "structure_from_the_learned_potentials": {"cell_angstrom": [10.5, 10.5, 29.0], "elements": "Si Si Si O O Si O Si O O O O O Si O Si O Si O O O Si O O Si O O O O O Si Si Si O Si Si O Si O O O O Si O Si O O O O O Si Si O O O Si Si O O O Si O O Si O O O O O O O O O O Hf O Hf Hf Hf O O Hf O O O O O O Hf Hf O Hf Hf O O Hf Hf O O Hf Hf Hf O O O Hf O Hf O Hf Hf O O O O O Hf O O Hf O O O O O O O O O O Hf O O O O O Hf O O Hf O O O Hf O O Ti Ti O O O Ti Mg O O Ti O Mg O Mg Mg O O O", "tags": "01111111100001010101110111110010001100111110011111000000000100001001011121112222112112211221212212122121211122121112112211112121121122212122222111111111111111111111", "positions_angstrom": [[6.223, 4.49, 6.78], [6.378, 4.266, 9.929], [8.608, 2.372, 10.661], [5.0, 4.163, 10.93], [8.813, 9.597, 13.119], [1.084, 5.734, 10.925], [0.799, 5.183, 9.443], [6.937, 5.292, 14.438], [2.456, 10.141, 14.068], [4.187, 0.811, 6.129], [7.568, 8.087, 6.231], [6.368, 3.982, 8.308], [7.666, 4.291, 6.032], [3.103, 6.249, 15.942], [9.73, 7.758, 7.712], [3.546, 9.142, 14.72], [4.166, 2.169, 8.324], [7.954, 0.264, 12.425], [9.373, 4.705, 7.966], [8.951, 1.499, 11.966], [4.161, 6.489, 12.294], [4.41, 8.08, 11.987], [4.89, 8.663, 6.584], [8.008, 7.871, 16.405], [7.39, 1.161, 15.043], [6.918, 5.78, 10.174], [5.808, 8.077, 11.155], [7.13, 10.437, 11.066], [3.679, 10.112, 8.423], [10.27, 10.38, 7.44], [7.479, 0.138, 9.482], [9.988, 9.17, 8.454], [6.169, 7.696, 7.04], [6.127, 0.39, 8.605], [5.93, 7.052, 9.923], [3.982, 5.462, 11.047], [9.416, 6.224, 5.683], [9.2, 7.764, 6.177], [9.817, 3.349, 10.345], [2.49, 4.945, 11.227], [0.027, 5.31, 12.037], [1.21, 10.032, 11.626], [1.628, 8.848, 10.61], [8.571, 9.499, 9.131], [10.389, 3.931, 8.979], [4.553, 9.515, 15.929], [8.355, 1.501, 9.336], [7.213, 3.214, 10.856], [1.147, 7.339, 10.994], [6.342, 2.081, 15.803], [9.216, 4.729, 6.336], [3.746, 9.859, 6.803], [6.428, 7.874, 8.664], [5.076, 3.48, 6.174], [2.205, 9.547, 6.262], [0.645, 10.102, 6.106], [0.906, 2.618, 6.437], [0.977, 9.071, 9.074], [0.717, 1.18, 5.635], [4.444, 6.328, 9.725], [3.995, 2.358, 6.703], [5.842, 6.102, 6.742], [2.51, 2.918, 6.311], [4.596, 0.791, 9.086], [4.353, 0.93, 10.658], [0.59, 2.769, 8.057], [10.373, 3.712, 5.76], [3.259, 8.735, 10.995], [10.183, 8.895, 5.411], [0.989, 8.493, 19.734], [6.874, 1.023, 13.45], [1.563, 2.091, 15.844], [9.737, 4.664, 21.766], [10.321, 9.252, 15.246], [8.296, 4.921, 17.941], [0.342, 3.549, 14.216], [0.988, 0.529, 22.059], [6.237, 8.438, 23.156], [2.733, 3.191, 23.159], [6.237, 9.912, 21.767], [4.585, 2.795, 18.155], [9.613, 7.715, 19.519], [6.236, 1.939, 21.574], [10.129, 1.383, 17.529], [2.326, 6.131, 17.445], [4.485, 1.894, 23.532], [0.987, 1.9, 23.532], [5.923, 8.269, 17.752], [6.099, 1.847, 19.351], [9.736, 3.193, 23.159], [2.738, 9.914, 21.773], [1.081, 9.988, 18.309], [6.234, 3.19, 23.158], [4.414, 8.561, 19.758], [0.987, 7.148, 23.532], [9.74, 8.442, 23.16], [4.438, 9.841, 18.144], [2.737, 1.942, 21.573], [2.67, 8.708, 17.952], [4.486, 0.528, 22.058], [4.484, 5.776, 22.052], [7.726, 9.46, 17.601], [6.24, 7.188, 21.57], [6.278, 0.374, 17.98], [7.982, 1.895, 23.53], [0.806, 4.978, 18.197], [7.61, 10.178, 15.638], [9.798, 1.965, 19.444], [7.988, 7.145, 23.525], [0.986, 5.781, 22.056], [6.048, 7.307, 19.55], [0.983, 4.342, 23.585], [6.922, 3.503, 18.245], [9.927, 4.175, 16.69], [9.627, 3.913, 19.154], [4.485, 4.336, 23.58], [2.374, 3.301, 14.398], [0.821, 0.687, 19.88], [9.743, 1.944, 21.575], [2.737, 8.44, 23.158], [1.169, 5.904, 19.916], [4.464, 6.031, 19.842], [9.704, 9.288, 18.12], [8.031, 1.132, 19.827], [7.985, 4.337, 23.581], [7.733, 5.989, 19.642], [9.739, 9.914, 21.772], [7.771, 8.587, 19.552], [2.384, 5.228, 14.916], [6.236, 4.661, 21.766], [2.768, 7.299, 19.441], [9.761, 6.784, 14.384], [4.488, 7.143, 23.525], [2.735, 7.191, 21.572], [9.747, 7.194, 21.573], [4.604, 0.646, 19.872], [7.985, 5.776, 22.054], [3.722, 3.197, 15.901], [2.733, 4.664, 21.77], [7.986, 0.526, 22.059], [4.489, 9.584, 23.583], [7.985, 9.586, 23.584], [0.989, 9.59, 23.589], [5.572, 3.749, 16.489], [9.795, 6.407, 18.04], [4.664, 5.915, 16.305], [2.911, 2.384, 17.43], [10.247, 2.506, 15.968], [5.728, 4.207, 14.209], [4.515, 8.902, 13.357], [6.699, 6.852, 14.252], [9.926, 5.136, 13.716], [0.557, 9.833, 13.508], [8.865, 1.848, 15.017], [8.194, 4.673, 13.604], [8.889, 8.405, 14.834], [1.707, 3.232, 18.439], [3.11, 0.526, 12.162], [3.448, 2.353, 13.033], [5.343, 2.868, 12.719], [5.896, 7.571, 15.885], [2.797, 0.615, 17.733], [7.23, 5.032, 16.12], [2.937, 7.686, 15.186]]}, "structure_after_r2SCAN": {"cell_angstrom": [10.5, 10.5, 29.0], "elements": "Si Si Si O O Si O Si O O O O O Si O Si O Si O O O Si O O Si O O O O O Si Si Si O Si Si O Si O O O O Si O Si O O O O O Si Si O O O Si Si O O O Si O O Si O O O O O O O O O O Hf O Hf Hf Hf O O Hf O O O O O O Hf Hf O Hf Hf O O Hf Hf O O Hf Hf Hf O O O Hf O Hf O Hf Hf O O O O O Hf O O Hf O O O O O O O O O O Hf O O O O O Hf O O Hf O O O Hf O O Ti Ti O O O Ti Mg O O Ti O Mg O Mg Mg O O O", "tags": "01111111100001010101110111110010001100111110011111000000000100001001011121112222112112211221212212122121211122121112112211112121121122212122222111111111111111111111", "positions_angstrom": [[6.223, 4.49, 6.78], [6.305, 4.294, 9.909], [8.545, 2.405, 10.644], [4.859, 4.177, 10.782], [8.762, 9.681, 13.165], [1.008, 5.735, 10.94], [0.785, 5.186, 9.444], [6.554, 5.129, 13.972], [2.209, 10.096, 13.746], [4.187, 0.811, 6.129], [7.568, 8.087, 6.231], [6.368, 3.982, 8.308], [7.666, 4.291, 6.032], [2.627, 6.211, 15.554], [9.73, 7.758, 7.712], [3.291, 9.212, 14.517], [4.166, 2.169, 8.324], [7.849, 0.26, 12.363], [9.373, 4.705, 7.966], [8.83, 1.512, 11.949], [3.917, 6.576, 12.168], [4.302, 8.144, 11.958], [4.89, 8.663, 6.584], [7.444, 7.884, 15.964], [6.978, 1.195, 14.806], [6.807, 5.807, 10.2], [5.67, 8.129, 11.098], [7.13, 10.329, 10.994], [3.679, 10.112, 8.423], [10.27, 10.38, 7.44], [7.487, 0.137, 9.449], [9.988, 9.17, 8.454], [6.169, 7.696, 7.04], [6.127, 0.39, 8.605], [5.83, 7.075, 9.902], [3.847, 5.483, 10.976], [9.416, 6.224, 5.683], [9.2, 7.764, 6.177], [9.781, 3.36, 10.342], [2.383, 4.88, 11.269], [-0.14, 5.482, 12.003], [0.902, 10.015, 11.526], [1.523, 8.856, 10.616], [8.571, 9.499, 9.131], [10.389, 3.931, 8.979], [4.006, 9.923, 15.732], [8.338, 1.513, 9.323], [7.133, 3.223, 10.798], [1.23, 7.314, 10.954], [5.772, 1.943, 15.482], [9.216, 4.729, 6.336], [3.746, 9.859, 6.803], [6.428, 7.874, 8.664], [5.076, 3.48, 6.174], [2.205, 9.547, 6.262], [0.645, 10.102, 6.106], [0.906, 2.618, 6.437], [0.977, 9.071, 9.074], [0.717, 1.18, 5.635], [4.336, 6.367, 9.662], [3.995, 2.358, 6.703], [5.842, 6.102, 6.742], [2.51, 2.918, 6.311], [4.596, 0.791, 9.086], [4.409, 1.018, 10.67], [0.59, 2.769, 8.057], [10.373, 3.712, 5.76], [3.147, 8.948, 11.045], [10.183, 8.895, 5.411], [0.285, 8.486, 19.133], [6.59, 0.874, 13.224], [1.094, 2.001, 15.247], [9.0, 4.648, 21.276], [10.246, 9.425, 15.48], [7.717, 4.878, 17.543], [-0.097, 3.51, 13.758], [0.251, 0.513, 21.569], [5.5, 8.421, 22.666], [1.996, 3.174, 22.668], [5.5, 9.895, 21.277], [3.985, 2.771, 17.657], [8.917, 7.752, 19.075], [5.5, 1.922, 21.083], [9.609, 1.456, 17.011], [1.775, 6.185, 16.997], [3.748, 1.878, 23.041], [0.25, 1.883, 23.041], [5.227, 8.123, 17.236], [5.41, 1.855, 18.928], [9.0, 3.176, 22.668], [2.001, 9.898, 21.282], [0.34, 9.953, 17.591], [5.497, 3.173, 22.668], [3.744, 8.525, 19.315], [0.25, 7.131, 23.042], [9.003, 8.425, 22.67], [3.692, 9.89, 17.778], [2.0, 1.925, 21.083], [2.011, 8.721, 17.448], [3.75, 0.511, 21.568], [3.748, 5.759, 21.561], [6.918, 9.42, 17.281], [5.503, 7.171, 21.079], [5.568, 0.34, 17.63], [7.246, 1.878, 23.039], [0.218, 5.048, 17.687], [7.427, 10.31, 15.488], [9.099, 1.863, 18.948], [7.251, 7.128, 23.035], [0.249, 5.764, 21.565], [5.313, 7.208, 19.061], [0.246, 4.325, 23.095], [6.35, 3.441, 17.814], [9.472, 4.374, 16.06], [9.097, 3.844, 18.574], [3.748, 4.319, 23.089], [1.924, 3.314, 13.884], [0.071, 0.63, 19.35], [9.006, 1.927, 21.084], [2.001, 8.423, 22.668], [0.493, 5.898, 19.435], [3.722, 5.985, 19.367], [8.876, 9.39, 17.811], [7.321, 1.064, 19.363], [7.248, 4.32, 23.09], [7.032, 5.904, 19.174], [9.002, 9.898, 21.281], [7.0, 8.502, 19.154], [1.793, 5.29, 14.502], [5.499, 4.645, 21.276], [2.065, 7.341, 18.968], [9.522, 7.028, 14.287], [3.751, 7.126, 23.035], [1.999, 7.174, 21.081], [9.011, 7.177, 21.082], [3.868, 0.695, 19.431], [7.249, 5.76, 21.564], [3.231, 3.165, 15.363], [1.997, 4.647, 21.28], [7.25, 0.509, 21.568], [3.752, 9.568, 23.093], [7.249, 9.57, 23.094], [0.252, 9.573, 23.098], [5.042, 3.666, 16.051], [9.13, 6.432, 17.606], [4.136, 5.686, 15.908], [2.337, 2.347, 16.867], [9.811, 2.606, 15.526], [5.474, 3.943, 13.697], [4.446, 8.944, 13.336], [6.134, 6.628, 13.742], [9.692, 5.264, 13.68], [0.326, 9.904, 13.469], [8.305, 2.115, 14.686], [8.012, 4.783, 13.339], [8.746, 8.573, 14.873], [1.167, 3.335, 17.732], [2.828, 0.444, 11.953], [3.004, 2.286, 12.621], [4.934, 2.558, 12.211], [5.578, 7.136, 15.509], [2.065, 0.649, 17.378], [6.691, 5.016, 15.704], [2.782, 7.699, 14.912]]}, "run_times": ["melt and quench of 2 cells with the learned potential PET-MAD, 64 runs (164 atoms): 3,174 to 5,339 s each on 4 vCPUs (AMD EPYC, Intel Xeon).", "r²SCAN relaxation, 128 runs (164 atoms): 105 to 850 s each on 16 vCPUs (AMD EPYC, Intel Xeon).", "HSE06 single point, 4 runs (164 atoms): 424 to 1,184 s each on 16 vCPUs (AMD EPYC, Intel Xeon)."]}